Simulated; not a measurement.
{"formula": "Mg3Pd2Ga2", "space_group": "R-3m", "property": "optical response and colour of a metal", "method": {"name": "r²SCAN", "program": "dft", "known_error": "In our tests on 21 metals, its reflectance near 633 nm missed the measured one by 4 percentage points in the median, but by 19 to 28 in copper, TiN and AuAl₂, and in an earlier test by 38 in VN."}, "notes": ["The spectrum is that of independent particles, without local fields or spin–orbit coupling. The free electrons' damping isn't calculated, but taken as 0.1 eV. The transitions between bands are smeared by 0.1 eV, and their lifetimes, which would smooth peaks and dips, are left out.", "A reflectance is a flat surface's at normal incidence, and the colour is that of its mirror reflection in daylight. They and ε are means over polarisations. The film is free-standing and has that mean ε, and the sunlight is AM1.5G. The sphere is far smaller than the wavelength, and a value for a range is a mean over photon energy. The dip is the lowest clear local minimum from 390 to 750 nm, and its place is only rough.", "The lowest plasmon is taken as the first energy at which ε₁ rises through zero with an ε₂ under 2, or under 5 if that zero is sharp. The strongest peak of energy loss can lie far higher. Over 8 eV ε₁ often grazes zero, so the plasmon can be many eV wide, and another zero could have counted. Its energy hasn't been tested against measurement."], "structure": {"cell": {"a": 4.413, "c": 21.22}, "sites": [["Mg", "3a", 0, 0, 0], ["Mg", "6c", 0, 0, 0.1335], ["Pd", "6c", 0, 0, 0.2638], ["Ga", "6c", 0, 0, 0.4002]], "relaxed_in": "r²SCAN", "starting_structure": "a calculated one from the Alexandria database"}, "values": {"unscreened_plasma_energy_of_free_electrons_eV": 6.3, "least_unscreened_plasma_energy_over_polarisations_eV": 2.69, "polarisation_of_plasmon_and_onset": "across c", "lowest_plasmon_eV": 13.98, "interband_onset_eV": null, "reflectance_percent": {"450 nm": 55, "550 nm": 55, "633 nm": 68, "650 nm": 70}, "permittivity_at_633_nm": {"ε1": -6.9, "ε2": 17}, "dip_in_reflectance": {"wavelength_nm": 410, "reflectance_percent": 52}, "interband_ε2": {"0.5 eV": 31, "0.75 eV": 33, "1 eV": 21, "1.25 eV": 19, "1.5 eV": 22, "2 eV": 16, "3 eV": 11, "5 eV": 4.4}, "plasmonic_quality_−ε1/ε2_at_633_nm": 0.41, "colour_CIELAB": {"L*": 81, "a*": 5, "b*": 3, "C*": 6}, "sunlight_absorbed_by_an_opaque_piece_percent": 31, "daylight_through_a_10_nm_film_percent": 27, "width_of_hyperbolic_range_eV": 0.21, "absorption_of_a_small_sphere_in_water_um2_per_um3": {"400 to 700 nm": 20, "700 to 1350 nm": 2.8}, "mean_interband_ε2_from_800_to_2500_nm": 26}, "ground_state": {"method": "r²SCAN", "program": "dft", "energy_above_hull_meV_per_atom": 1, "magnetic_order": "none"}, "notes_on_the_results": {"notes": ["The free electrons' plasma energy is 6.30 eV (7.5 across c and 2.7 along c). The plasmon is given for light polarised across c, where the crystal conducts best. With the transitions between bands, the lowest plasmon lies at 13.98 eV, where that polarisation's ε₁ rises through zero and ε₂, with the free electrons' part, is 0.64.", "Up to 8 eV, the mean ε₂ of the transitions between bands has a local peak of 39 at 0.6 eV. For light polarised across c, the ε₂ of the transitions between bands is already over 1 at 0.3 eV, the lowest energy that is looked at, so no onset is given. A clear window, in which it stays under 1 just above the plasmon, is looked for only where the plasmon lies under 5 eV.", "At 633 nm, depending on the polarisation, it reflects 69% across c and 64% along c, a contrast of 5 points.", "The absorption of a small sphere of it in water has no strong, clear peak between 0.5 and 5 eV, but rises to 111 μm² per μm³ by 5 eV. The sphere's plasmon needs ε₁ near −3.5 and a small ε₂.", "From 1.07 eV to 1.28 eV the crystal is hyperbolic: ε₁ is negative for one polarisation and positive for another, and in both larger in size than ε₂. The loss matters least at 1.24 eV, where ε is −35 + 19i across c and 27 + 26i along c. Its lower end is set by the positive ε₁, and just beyond it ε is 22 + 22i along c. Its upper end is set by the positive ε₁, and just beyond it ε is 29 + 29i along c."]}, "run_times": {"this_property": ["r²SCAN single point with independent-particle optics (7 atoms, 500 k-points, 93 bands, k·p interpolation between the k-points): 57 s on 4 vCPUs (AMD EPYC)."]}}